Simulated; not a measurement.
{"formula": "CaMg5(CO3)(PO4)3(OH)", "space_group": "P-1", "property": "spin–orbit splittings at the band edges", "method": {"name": "r²SCAN with spin–orbit coupling", "program": "dft", "known_error": "In our tests on 11 semiconductors with no atom heavier than tellurium, r²SCAN's split-off energies were typically 5% under the measured ones (in Carrier and Wei, arXiv:cond-mat/0403409), while its gaps are usually too narrow, and its spin splittings have had only one test against measurement (Sakano et al., arXiv:1205.3005)."}, "notes": ["The bands, and so the gap, were made self-consistent with spin–orbit coupling, with no atom moved.", "The crystal has an inversion, which with time reversal keeps every level twofold, so no band's spins are split.", "Coordinates of k are in the reciprocal axes of the conventional cell.", "The remaining notes are on the crystal's structure and ground state.", "The gap in r²SCAN+rVV10 is typically 20 to 30% too narrow, by our tests."], "structure": {"cell": {"a": 6.265, "b": 8.637, "c": 10.783, "alpha": 95.47, "beta": 100.9, "gamma": 93.25}, "sites": [["Ca", "2i", 0.1243, 0.3182, 0.0641], ["Mg", "2i", 0.0923, 0.8177, 0.6682], ["Mg", "2i", 0.3097, 0.0363, 0.8997], ["Mg", "2i", 0.3299, 0.8616, 0.4525], ["Mg", "2i", 0.3455, 0.5325, 0.6169], ["Mg", "2i", 0.4102, 0.6484, 0.1825], ["H", "2i", 0.5203, 0.8041, 0.6643], ["C", "2i", 0.1443, 0.4856, 0.3376], ["P", "2i", 0.2023, 0.9706, 0.1714], ["P", "2i", 0.2117, 0.159, 0.6086], ["P", "2i", 0.3701, 0.6691, 0.9258], ["O", "2i", 0.0084, 0.1091, 0.9125], ["O", "2i", 0.0163, 0.819, 0.4663], ["O", "2i", 0.0289, 0.5797, 0.6367], ["O", "2i", 0.146, 0.5257, 0.2268], ["O", "2i", 0.1635, 0.1277, 0.2415], ["O", "2i", 0.2025, 0.0476, 0.7105], ["O", "2i", 0.2193, 0.5743, 0.9942], ["O", "2i", 0.2353, 0.7942, 0.8637], ["O", "2i", 0.3012, 0.8531, 0.2623], ["O", "2i", 0.3213, 0.507, 0.4221], ["O", "2i", 0.3285, 0.317, 0.6715], ["O", "2i", 0.3435, 0.0892, 0.5139], ["O", "2i", 0.3698, 0.0087, 0.0889], ["O", "2i", 0.3789, 0.7626, 0.6161], ["O", "2i", 0.4396, 0.2655, 0.9623], ["O", "2i", 0.4725, 0.5746, 0.8274]], "relaxed_in": "r²SCAN+rVV10", "starting_structure": "a measured one from the Crystallography Open Database"}, "values": {"r²SCAN_gap_without_the_coupling_eV": 6.02, "r²SCAN_gap_with_the_coupling_eV": 6.02, "valence_top_at": "zone-boundary point k = (0, 0.5, 0)", "conduction_bottom_at": "Γ", "valence_spin_splitting_meV": 0, "valence_spin_splitting_coefficient_α_eV_Å": 0, "conduction_spin_splitting_meV": 0, "conduction_spin_splitting_coefficient_α_eV_Å": 0}, "ground_state": {"method": "r²SCAN+rVV10", "program": "dft", "energy_above_hull_meV_per_atom": 0, "magnetic_order": "none"}, "notes_on_the_results": {"notes": ["Without the coupling, neither edge is a threefold level that lies clear of the other bands, so no split-off energy is given."]}, "run_times": {"this_property": ["r²SCAN single point, 2 runs (54 atoms): 13 s (20 k-points) and 29 s (72 k-points) on 16 vCPUs (AMD EPYC).", "r²SCAN single point with band energies, 2 runs (54 atoms, 20 k-points): 18 s (bands at 21 k-points) and 47 s (bands at 81 k-points) on 16 vCPUs (AMD EPYC).", "r²SCAN+SOC single point with band energies (54 atoms, 20 k-points, with a search for the band edges over many further k-points): 60 s on 16 vCPUs (AMD EPYC).", "Together these used 45 vCPU-minutes."]}}